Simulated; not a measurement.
{"title": "Diffusion of B through Ta₂C, as an interstitial", "series": ["B in conducting carbides, between the sites", "Light impurities in Ta₂C, between the sites"], "method": "Plane-wave PAW DFT in VASP 6.6.1, in a neutral periodic cell of the ideal crystal, of fixed size, with no spin–orbit coupling. The supercells have no spin, though PBEsol tested the guest's main structures for a moment. The learned potentials PET-OMat-S 1.0 and PET-MAD-S 1.6 proposed structures and shaped the optimiser's steps, and give none of the values. r²SCAN relaxed them with quicker settings: a coarse 2×2×2 k-mesh, a smearing of 0.2 eV, a cutoff of 400 eV, and softer PAW datasets, some with fewer semicore shells. Those also gave the guest's force constants, by central differences with the host held still. Its final energies are single points at 500 eV, with the recommended or harder datasets, on a 5×5×5 mesh in the coarse mesh's density (Harris's energy), extrapolated from a smearing of 0.1 eV to none. For those each structure was given any symmetry that it had within 0.1 Å, and stretched to those datasets' lattice, which was relaxed at 800 eV. r²SCAN+rVV10, PBEsol and RPBE gave single points at those structures on the coarse mesh, stretched to each one's own lattice (for r²SCAN+rVV10 only to first order, by the pressure), and take r²SCAN's correction for the mesh and its force constants. Each relaxed its own gases and elements.", "search": "Between them the potentials found 40 forms and tried 258 paths. r²SCAN's runs on those that could matter numbered 55 for single points, 2 for relaxations and 8 for searches for saddles. Each new saddle that converged was followed down to its ends. Twenty random cases were searched again, harder and from another seed but with the same potentials. They gave no path that was over 0.02 eV (1%) lower. The guest may push out a host atom that stays near, but the crystal has no other defect. In a real film, grain boundaries are often much faster than the lattice.", "definitions": "A migration barrier is the highest saddle of the lowest path found on which the guest can travel without end in those directions, over its lowest form. Directions are on the conventional cell's three axes. The diffusivity is a lone interstitial's, from harmonic transition-state theory for each hop found, summed over the crystal's network of them. It counts only the guest's own vibrations, and leaves out the host's, tunnelling, recrossing, expansion, melting and changes of phase. The theory fails where a barrier is under a few kT, and an error of 0.1 eV is 0.75 decades at 400 °C. The activation energy and D₀ are those of the tangent to ln D against 1/kT. The permeability is the interstitials' steady flux times a film's thickness, with 1 bar of each named gas on one side and no guest on the other. It assumes a dilute solution, surfaces in equilibrium with the gases, and that no compound of the guest forms, so under a reactive gas it's only a coefficient, to be scaled down to the guest's real activity. A relaxation volume is the defect's swelling of the crystal at a fixed shape: the rise in the cell's pressure times its volume, over the bulk modulus for an even scaling of the perfect crystal. A free crystal's can differ much where the crystal is anisotropic or its atoms shift under pressure, and a small one even in sign. The strain energy is roughly what the even swelling would release, and hasn't been taken off.", "known_errors": "The main method was set against measurements of B, C, N or O in compounds: 1 of its activation energies was off by 8% (0.17 eV too high). That had too few cases for a verdict. Any other quantity here is unchecked. In tests, a still finer mesh moved barriers by up to 0.04 eV (3%) in eight cases, harder datasets at 600 eV by up to 0.01 eV (1%) in six, and a self-consistent density by as much in five. The fine mesh's own correction can be 0.2 eV (about 10%), so the path that the coarse one chose may not be quite the lowest. The cell's size wasn't tested. Relaxation volumes come from the coarse mesh, and were up to 12% off for five interstitials, and probably about 20% for copper's vacancy, though one doubtful test gave 50%. A hop that seemed to lie well under the highest had only one single point, which can miss its top.", "doubts": ["Some of these results are doubtful; see the notes after them."], "host": {"name": "Ta₂C", "structure": "anti-CdI₂ type", "space_group": "P-3m1 (164)", "r²SCAN lattice constants, Å": [3.113, 3.113, 4.946], "r²SCAN bulk modulus, under a uniform stretch with no relaxation, GPa": 289, "supercell": "108 sites, about 12 Å or more from their images", "formation energy, eV per atom": {"r²SCAN": -0.72, "r²SCAN+rVV10": -0.72, "PBEsol": -0.66, "RPBE": -0.65}, "r²SCAN mean Bader charges, e": {"Ta": 0.97, "C": -1.94}}, "traps": "In r²SCAN, the C vacancy binds this guest by 3.29 eV. In r²SCAN, the Ta vacancy binds this guest by 1.39 eV. Such traps lower the effective diffusivity, but not the steady permeation by interstitials.", "values": {"migration barrier within the (0 0 1) plane, eV": {"static": {"r²SCAN": 3.72, "r²SCAN+rVV10": 3.77, "PBEsol": 3.91, "RPBE": 3.64}, "with zero-point energies": {"r²SCAN": 3.68, "r²SCAN+rVV10": 3.73, "PBEsol": 3.87, "RPBE": 3.6}}, "migration barrier in all three dimensions, eV": {"static": {"r²SCAN": 3.98, "r²SCAN+rVV10": 4.01, "PBEsol": 4.01, "RPBE": 3.77}, "with zero-point energies": {"r²SCAN": 3.94, "r²SCAN+rVV10": 3.98, "PBEsol": 4.0, "RPBE": 3.76}}, "agreement": "r²SCAN, r²SCAN+rVV10, PBEsol and RPBE put the lowest static barrier from 3.64 to 3.91 eV, a spread of 7% of r²SCAN's value.", "diffusivity in the fastest direction": {"direction, in r²SCAN at 400 °C": "within the (0 0 1) plane", "log₁₀ D, with D in m²/s": {"100 °C": {"r²SCAN": -55.9, "r²SCAN+rVV10": -56.6, "PBEsol": -58.2, "RPBE": -54.6}, "400 °C": {"r²SCAN": -33.6, "r²SCAN+rVV10": -34.0, "PBEsol": -34.8, "RPBE": -32.8}, "800 °C": {"r²SCAN": -23.3, "r²SCAN+rVV10": -23.5, "PBEsol": -24.0, "RPBE": -22.7}}, "activation energy at 400 °C, eV": {"r²SCAN": 3.71, "r²SCAN+rVV10": 3.76, "PBEsol": 3.88, "RPBE": 3.61}, "log₁₀ D₀ at 400 °C, with D₀ in m²/s": {"r²SCAN": -5.9, "r²SCAN+rVV10": -5.9, "PBEsol": -5.7, "RPBE": -5.8}}, "diffusivity in the slowest direction": {"direction, in r²SCAN at 400 °C": "along [0 0 1]", "log₁₀ D, with D in m²/s": {"100 °C": {"r²SCAN": -59.6, "r²SCAN+rVV10": -60.2, "PBEsol": -59.8, "RPBE": -56.5}, "400 °C": {"r²SCAN": -35.9, "r²SCAN+rVV10": -36.2, "PBEsol": -35.9, "RPBE": -34.1}, "800 °C": {"r²SCAN": -24.9, "r²SCAN+rVV10": -25.1, "PBEsol": -24.9, "RPBE": -23.8}}, "activation energy at 400 °C, eV": {"r²SCAN": 3.94, "r²SCAN+rVV10": 3.98, "PBEsol": 3.96, "RPBE": 3.71}, "log₁₀ D₀ at 400 °C, with D₀ in m²/s": {"r²SCAN": -6.4, "r²SCAN+rVV10": -6.4, "PBEsol": -6.2, "RPBE": -6.3}}, "log₁₀ of the permeability in the fastest direction, in atoms m⁻¹ s⁻¹": {"under B₂H₆ and H₂": {"100 °C": {"r²SCAN": -25.3, "r²SCAN+rVV10": -24.8, "PBEsol": -21.9, "RPBE": -22.1}, "400 °C": {"r²SCAN": -1.6, "r²SCAN+rVV10": -1.3, "PBEsol": 0.3, "RPBE": 0.2}, "800 °C": {"r²SCAN": 9.5, "r²SCAN+rVV10": 9.7, "PBEsol": 10.7, "RPBE": 10.6}}}}, "the lowest form, in r²SCAN": {"form": "The guest lies 2.17 Å from the nearest site, which is one of Ta.", "guest's nearest atoms' distances, Å": {"Ta": [2.21, 2.21, 2.21, 2.21, 2.21, 2.21], "C": [2.59, 2.59]}, "guest's Bader charge, e": -1.72, "guest's Bader volume, Å³": 11.2, "quanta of the guest's vibrations, meV": [84, 84, 90], "relaxation volume, Å³": 6.0, "strain energy of the fixed cell, eV": 0.02, "atoms around the guest (x y z from it, Å)": "Ta 1.56 0.90 1.28; Ta 0.00 -1.81 1.28; Ta 1.56 -0.90 -1.28; Ta -1.56 0.90 1.28; Ta 0.00 1.81 -1.28; Ta -1.56 -0.90 -1.28; C 0.00 0.00 2.59; C 0.00 0.00 -2.59"}, "the highest saddle for travel within the (0 0 1) plane, in r²SCAN": {"on a hop in which": "the guest moves 3.11 Å", "form": "The guest lies 1.51 Å from the nearest site, which is one of Ta.", "guest's nearest atoms' distances, Å": {"Ta": [1.96, 1.96]}, "guest's Bader charge, e": -1.33, "guest's Bader volume, Å³": 11.8, "quanta of the guest's vibrations across the path, meV": [39, 143], "relaxation volume, Å³": 10.7, "strain energy of the fixed cell, eV": 0.07, "atoms around the guest (x y z from it, Å)": "Ta 0.00 1.10 1.62; Ta 0.00 -1.10 -1.62; Ta 1.51 -1.68 1.19; Ta -1.51 -1.68 1.19; Ta 1.51 1.68 -1.19; Ta -1.51 1.68 -1.19; C -1.58 -0.04 -2.59; C 1.58 0.04 2.59; C -1.58 0.04 2.59; C 1.58 -0.04 -2.59; Ta 3.11 0.92 1.25; Ta 3.11 -0.92 -1.25; Ta -3.11 0.92 1.25; Ta -3.11 -0.92 -1.25"}, "the highest saddle for travel in all three dimensions, in r²SCAN": {"on a hop in which": "the guest moves 2.29 Å", "form": "The guest lies 1.3 Å from the nearest site, which is one of C. Site with no atom of its own within 0.7 Å: C (1.3 Å from the guest). An atom of C (3.6 Å from the guest) lies off the sites, or shares one.", "guest's nearest atoms' distances, Å": {"Ta": [2.06, 2.06, 2.06]}, "guest's Bader charge, e": -1.15, "guest's Bader volume, Å³": 12.0, "quanta of the guest's vibrations across the path, meV": [89, 89], "relaxation volume, Å³": 8.6, "strain energy of the fixed cell, eV": 0.04, "atoms around the guest (x y z from it, Å)": "Ta 1.78 -1.03 0.00; Ta 0.00 2.06 0.00; Ta -1.78 -1.03 0.00; Ta 1.55 0.89 2.39; Ta 0.00 -1.79 2.39; Ta -1.55 0.89 2.39; Ta -1.56 0.90 -2.49; Ta 1.56 0.90 -2.49; Ta 0.00 -1.81 -2.49; C -3.16 0.00 -1.29; C -1.58 2.74 -1.29; C 3.16 0.00 -1.29; C 1.58 -2.74 -1.29; C -1.58 -2.74 -1.29; C 1.58 2.74 -1.29"}, "path": {"about": "These hops can be repeated without end, with any steps between forms that differ by under 0.35 Å, which are taken to have no barrier and aren't listed. Energies here are r²SCAN's with the quicker settings, which can be 0.1 eV or more off, over form A, which is the lowest. A form with no energy wasn't fully relaxed in DFT, and its shape may be a learned potential's.", "forms": {"A": {"energy, eV": 0.0, "form": "The guest lies 2.17 Å from the nearest site, which is one of Ta.", "guest's nearest atoms' distances, Å": {"Ta": [2.21, 2.21, 2.21, 2.21, 2.21, 2.21], "C": [2.59, 2.59]}}}, "hops": [{"from": "A", "to": "A", "in which": "the guest moves 3.11 Å", "top, eV": 3.76}]}, "notes_on_the_results": {"doubts": ["So high a barrier has many rival paths, and may be too high."]}, "run_times": ["a perfect crystal, relaxed in r²SCAN in VASP, 5 runs (1 to 12 atoms): 60 to 417 s each on 32 vCPUs (AMD EPYC, Intel Xeon).", "a perfect crystal, relaxed in PBEsol in VASP, 4 runs (1 to 12 atoms): 49 to 291 s each on 32 vCPUs (AMD EPYC, Intel Xeon).", "a perfect crystal, relaxed in RPBE in VASP, 4 runs (1 to 12 atoms): 35 to 324 s each on 32 vCPUs (AMD EPYC, Intel Xeon).", "a perfect crystal, relaxed in r²SCAN+rVV10 in VASP, 4 runs (1 to 12 atoms): 68 to 536 s each on 32 vCPUs (AMD EPYC, Intel Xeon).", "a reference gas, relaxed in r²SCAN in VASP, with its vibrations, 2 runs (2 to 8 atoms): 197 to 926 s each on 16 vCPUs (AMD EPYC).", "a reference gas, relaxed in PBEsol in VASP, with its vibrations, 2 runs (2 to 8 atoms): 195 to 347 s each on 16 vCPUs (AMD EPYC).", "a reference gas, relaxed in RPBE in VASP, with its vibrations, 2 runs (2 to 8 atoms): 90 to 338 s each on 16 vCPUs (AMD EPYC).", "a reference gas, relaxed in r²SCAN+rVV10 in VASP, with its vibrations, 2 runs (2 to 8 atoms): 550 to 2,376 s each on 16 vCPUs (AMD EPYC).", "single points in r²SCAN and r²SCAN+rVV10 in VASP, with Bader charges by critic2, and r²SCAN's levels on the fine mesh, 9 runs (108 to 109 atoms): 2,748 to 29,012 s each on 32 vCPUs (AMD EPYC, Intel Xeon).", "a PBEsol single point in VASP, on the coarse mesh, 9 runs (108 to 109 atoms): 326 to 951 s each on 16 vCPUs (AMD EPYC, Intel Xeon).", "a RPBE single point in VASP, on the coarse mesh, 9 runs (108 to 109 atoms): 549 to 1,159 s each on 16 vCPUs (AMD EPYC, Intel Xeon).", "a search for forms and paths with the learned potential PET-OMat-S 1.0, which only proposes structures (109 atoms): 1,130 s on 8 vCPUs (Intel Xeon).", "a search for forms and paths with the learned potential PET-MAD-S 1.6, which only proposes structures (109 atoms): 1,617 s on 8 vCPUs (Intel Xeon).", "the choice of the next runs, with any further paths from the learned potential PET-OMat-S 1.0, 11 runs: 2 to 154 s each on 4 vCPUs (AMD EPYC, Intel Xeon).", "a r²SCAN single point in VASP, to screen a proposed structure, 55 runs (109 atoms): 263 to 989 s each on 16 vCPUs (AMD EPYC, Intel Xeon).", "a r²SCAN relaxation in VASP, with the guest's force constants, 2 runs (109 atoms): 1,360 to 1,958 s each on 32 vCPUs (AMD EPYC).", "a r²SCAN search for a saddle in VASP, with the guest's force constants and a descent to its ends, 6 runs (109 atoms): 1,934 to 7,087 s each on 32 vCPUs (AMD EPYC, Intel Xeon).", "a r²SCAN search for a saddle in VASP, from an elastic band, with the guest's force constants and a descent to its ends, 2 runs (109 atoms): 8,589 to 10,789 s each on 32 vCPUs (AMD EPYC).", "PBEsol single points in VASP, with and without spin, 2 runs (109 atoms): 1,356 to 2,968 s each on 16 vCPUs (AMD EPYC)."]}